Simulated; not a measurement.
{"formula": "Ba2Pd6InSn", "space_group": "C2/m", "property": "optical response and colour of a metal", "method": {"name": "r²SCAN", "program": "dft", "known_error": "In our tests on 21 metals, its reflectance near 633 nm missed the measured one by 4 percentage points in the median, but by 19 to 28 in copper, TiN and AuAl₂, and in an earlier test by 38 in VN."}, "notes": ["The spectrum is that of independent particles, without local fields or spin–orbit coupling. The free electrons' damping isn't calculated, but taken as 0.1 eV. The transitions between bands are smeared by 0.1 eV, and their lifetimes, which would smooth peaks and dips, are left out.", "A reflectance is a flat surface's at normal incidence, and the colour is that of its mirror reflection in daylight. They and ε are means over polarisations. The film is free-standing and has that mean ε, and the sunlight is AM1.5G. The sphere is far smaller than the wavelength, and a value for a range is a mean over photon energy.", "The lowest plasmon is taken as the first energy at which ε₁ rises through zero with an ε₂ under 2, or under 5 if that zero is sharp. The strongest peak of energy loss can lie far higher. Over 8 eV ε₁ often grazes zero, so the plasmon can be many eV wide, and another zero could have counted. Its energy hasn't been tested against measurement."], "values": {"unscreened_plasma_energy_of_free_electrons_eV": 3.04, "least_unscreened_plasma_energy_over_polarisations_eV": 2.54, "polarisation_of_plasmon_and_onset": "in the direction in which the crystal conducts best", "lowest_plasmon_eV": 8.67, "interband_onset_eV": null, "reflectance_percent": {"450 nm": 56, "550 nm": 54, "633 nm": 50, "650 nm": 50}, "permittivity_at_633_nm": {"ε1": 2.4, "ε2": 19}, "interband_ε2": {"0.5 eV": 41, "0.75 eV": 33, "1 eV": 23, "1.25 eV": 18, "1.5 eV": 18, "2 eV": 19, "3 eV": 8.9, "5 eV": 3.8}, "colour_CIELAB": {"L*": 78, "a*": -2, "b*": -2, "C*": 3}, "sunlight_absorbed_by_an_opaque_piece_percent": 46, "daylight_through_a_10_nm_film_percent": 25, "width_of_hyperbolic_range_eV": 0.0, "absorption_of_a_small_sphere_in_water_um2_per_um3": {"400 to 700 nm": 19, "700 to 1350 nm": 6.9}, "mean_interband_ε2_from_800_to_2500_nm": 25}, "structure": {"cell": {"a": 12.867, "b": 5.726, "c": 8.879, "beta": 132.92}, "sites": [["Ba", "4i", 0.2518, 0, 0.7977], ["Pd", "4i", 0.2494, 0, 0.3967], ["Pd", "8j", 0.0245, 0.2455, 0.2792], ["In", "2a", 0, 0, 0], ["Sn", "2d", 0, 0.5, 0.5]], "relaxed_in": "r²SCAN", "starting_structure": "a calculated one from the Alexandria database"}, "ground_state": {"method": "r²SCAN", "program": "dft", "energy_above_hull_meV_per_atom": 54, "magnetic_order": "none"}, "notes_on_the_results": {"notes": ["The free electrons' plasma energy is 3.04 eV (3.3 at 22° from a, 3.2 along b and 2.5 at 65° from c). The plasmon is given for light polarised in the direction in which the crystal conducts best. That polarisation's ε₁ first rises through zero at 1.31 eV, but with an ε₂ of 19 that is too damped to count as a plasmon. The lowest zero that is sharp, or has little loss, is the plasmon at 8.67 eV.", "For light polarised in the direction in which the crystal conducts best, the ε₂ of the transitions between bands is already over 1 at 0.3 eV, the lowest energy that is looked at, so no onset is given. A clear window, in which it stays under 1 just above the plasmon, is looked for only where the plasmon lies under 5 eV.", "At 633 nm, depending on the polarisation, the reflectance runs from 47 to 54%, a contrast of 7 points.", "The absorption of a small sphere of it in water has no strong, clear peak between 0.5 and 5 eV, but rises to 85 μm² per μm³ by 5 eV. The sphere's plasmon needs ε₁ near −3.5 and a small ε₂.", "From 5.21 eV to 7.11 eV, ε₁ is negative for one polarisation and positive for another, and that is the widest of several such stretches. But to count as hyperbolic it has to be larger in size than ε₂ in both, and no such range is 0.05 eV wide. Within that stretch it comes nearest at 5.84 eV, where ε is −1.4 + 3.7i at 4° from c and 0.90 + 3.2i along b."]}, "run_times": {"this_property": ["r²SCAN single point with independent-particle optics (10 atoms, 256 k-points, 128-point k-mesh for the optics, 186 bands, k·p interpolation between the k-points): 56 s on 16 vCPUs (AMD EPYC)."]}}